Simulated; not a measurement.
{"formula": "Cs2Rb3InBr6", "space_group": "C2/m", "property": "electric field gradients and quadrupole couplings", "method": {"name": "r²SCAN+rVV10", "program": "dft", "known_error": "In our tests on 74 crystals, 83 quadrupole couplings of various elements lay typically 10% from the measured ones, and within 25% four times in five, though small ones can be far off."}, "notes": ["The gradients are for atoms at rest. Vzz is the tensor's principal value of largest size. A coupling is the size of eQVzz/h, for the isotope's tabulated quadrupole moment Q (Stone, IAEA, INDC(NDS)-0833, 2021). A site's number counts its element's sites in the structure's order.", "Spin–orbit coupling is left out, which can move the gradients at and beside In. In our tests it moved some heavy elements' by next to nothing, and Bi's in Bi₂Se₃ by over half.", "The remaining notes are on the crystal's structure and ground state.", "The gap of a halide in r²SCAN+rVV10 is typically 25 to 35% too narrow, by our tests."], "caution": "Some of these results are doubtful; see the notes after them.", "values": {"sites": {"Cs": {"Vzz_1e21_V_per_m2": 1.32, "asymmetry": 0.85, "isotope": "133Cs", "quadrupole_coupling_size_MHz": 0.11, "highest_NQR_line_MHz": 0.022}, "Rb1": {"Vzz_1e21_V_per_m2": -1.86, "asymmetry": 0.35, "isotope": "87Rb", "quadrupole_coupling_size_MHz": 5.99, "highest_NQR_line_MHz": 3.05}, "Rb2": {"Vzz_1e21_V_per_m2": -0.9, "asymmetry": 0.81, "isotope": "87Rb", "quadrupole_coupling_size_MHz": 2.91, "highest_NQR_line_MHz": 1.61}, "In": {"Vzz_1e21_V_per_m2": -0.69, "asymmetry": 0.86, "isotope": "115In", "quadrupole_coupling_size_MHz": 12.9, "highest_NQR_line_MHz": 2.01}, "Br1": {"Vzz_1e21_V_per_m2": -0.52, "asymmetry": 0.82, "Vzz_axis": "at 70° to its shortest bond (to Rb)", "isotope": "79Br", "quadrupole_coupling_size_MHz": 3.84, "highest_NQR_line_MHz": 2.13}, "Br2": {"Vzz_1e21_V_per_m2": 4.75, "asymmetry": 0.02, "Vzz_axis": "along its bonds to In and Rb", "isotope": "79Br", "quadrupole_coupling_size_MHz": 35.4, "highest_NQR_line_MHz": 17.7}, "Br3": {"Vzz_1e21_V_per_m2": -4.81, "asymmetry": 0.08, "Vzz_axis": "along its bonds to Cs and Rb", "isotope": "79Br", "quadrupole_coupling_size_MHz": 35.9, "highest_NQR_line_MHz": 18.0}}}, "structure": {"cell": {"a": 21.387, "b": 4.889, "c": 9.83, "beta": 103.87}, "sites": [["Cs", "4i", 0.3355, 0, 0.1704], ["Rb", "2a", 0, 0, 0], ["Rb", "4i", 0.332, 0, 0.6643], ["In", "2c", 0, 0, 0.5], ["Br", "4i", 0.1633, 0, 0.093], ["Br", "4i", 0.1628, 0, 0.5693], ["Br", "4i", 0.4949, 0, 0.7395]], "relaxed_in": "r²SCAN+rVV10", "starting_structure": "a calculated one from the Alexandria database"}, "ground_state": {"method": "r²SCAN+rVV10", "program": "dft", "energy_above_hull_meV_per_atom": 45, "magnetic_order": "none"}, "notes_on_the_results": {"notes": ["By Löwdin's projections, Br1's p orbital along the axis of Vzz holds 1.87 electrons, and the two across it 1.87 each on average; Br2's p orbital along the axis of Vzz holds 1.84 electrons, and the two across it 1.87 each on average; Br3's p orbital along the axis of Vzz holds 1.88 electrons, and the two across it 1.85 each on average. These counts move charge from anions to cations, so they compare only between sites with like neighbours, and to about 0.03 electron. In our tests an imbalance of under 0.2 electron followed the gradient poorly.", "Where the asymmetry is near 1, Vzz's sign and axis say little."]}, "run_times": {"this_property": ["r²SCAN+rVV10 single point with electric field gradients (12 atoms, 96 k-points): 12 s on 16 vCPUs (Intel Xeon).", "r²SCAN+rVV10 single point (12 atoms, 96 k-points): 16 s on 16 vCPUs (Intel Xeon).", "Together these used 7.5 vCPU-minutes."]}}